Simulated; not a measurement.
{"formula": "VMoO5", "space_group": "P4/n", "property": "the paramagnet's gap, local moments and mass enhancement, from its d electrons' repulsion", "method": {"name": "DFT+DMFT, starting from the crystal as relaxed in r²SCAN+U+rVV10 (U = 1 eV on V and 2.7 eV on Mo)", "program": "w2dynamics 1.1.5; Quantum ESPRESSO 7.5; TRIQS 4.0.2", "settings": {"double_counting": "following", "kelvin": 600, "anion_u": true}, "run_in": "r²SCAN+DMFT at 600 K", "by_quantity": ["band gap: r²SCAN+DMFT at 600 K, paramagnetic"], "in_general": "Dynamical mean-field theory solves open d shells' density–density repulsion by quantum Monte Carlo, without magnetic order, spin–orbit coupling or correlations between atoms. It starts from DFT, with a fixed U lowering anions' p levels. U is from linear response (±0.5 eV), and J 70% of the atom's. Gaps are mostly within 1 eV of measurement (Fe₂O₃'s is nearly doubled), γ within about threefold. Some Mott insulators stay metallic. Its bands are r²SCAN's, or PBEsol's if that loop fails, lets a d count run away or loses a high spin. In our tests its gaps on r²SCAN's and PBEsol's bands differed by up to about 0.8 eV, either way. On r²SCAN's its γ was lower in 9 of 10 metals, typically by 15%, and so further below measurement in 8. On r²SCAN's bands over a third of the high-spin oxides of Mn, Fe and Co didn't settle, and so got no values. On PBEsol's, the fluoride MnF₂'s gap is 2 to 4 eV too narrow. Quantum ESPRESSO gives the bands and U. TRIQS gives the orbitals and lattice sums, and w2dynamics the Monte Carlo, which TRIQS repeats. Our own scripts run the loop, fit the self-energy, and derive gaps, masses and γ.", "caveats": ["A broad band may give none, though it holds many states. The gap is found from a self-energy that is continued from imaginary frequencies, so gaps that differ by under about 0.4 eV may differ only by noise.", "Hund's coupling, the double counting and the use of a U on anions were chosen here to suit measured gaps, masses and heat capacities, perhaps including this crystal's."]}, "values": {"paramagnet's_state_by_DMFT_(insulator_semimetal_bad_metal_damped_metal_or_Fermi_liquid)": "insulator", "paramagnet's_gap_by_DMFT_in_eV": 0.9, "magnetic_ions'_share_of_the_states_at_the_poorer_edge_of_the_gap_by_DMFT_taken_as_0_if_there_is_no_gap_or_a_wide_band_sets_it_in_%": 41, "mass_enhancement_by_DMFT": null, "electronic_heat_capacity_coefficient_γ_by_DMFT_per_formula_unit_in_mJ/(mol_K²)": null, "paramagnet's_largest_lasting_local_moment_along_one_axis_by_DMFT_in_μB": 1.0, "largest_instantaneous_local_moment_along_one_axis_by_DMFT_in_μB": 1.59}, "structure": {"origin_choice": 2, "cell": {"a": 6.552, "c": 4.127}, "sites": [["V", "2c", 0.25, 0.25, 0.3434], ["Mo", "2a", 0.25, 0.75, 0], ["O", "2c", 0.25, 0.25, 0.7325], ["O", "8g", 0.0367, 0.6911, 0.7563]], "relaxed_in": "r²SCAN+U+rVV10 (U = 1 eV on V and 2.7 eV on Mo)", "starting_structure": "a measured one from the Crystallography Open Database"}, "notes_on_the_results": {"notes": ["DFT+DMFT of the paramagnet at 600 K, by w2dynamics and TRIQS on Quantum ESPRESSO's r²SCAN bands without spin (with a GGA's pseudopotentials). The p levels are lowered by a fixed U, from linear response in other compounds: 8 eV on O. The d shells have U from linear response in PBEsol and J at 70% of the free atom's: 6.0 and 0.64 eV for V. Those of Mo have too few states just above or just below the Fermi level to count as open, and were left as bands. A first loop didn't settle, and this is a second with other random numbers.", "The paramagnet is an insulator, with a gap of 0.9 eV, where the bands have none. In their nearest 0.5 eV, the main bodies of states are 80% V d on the filled side and 41% V d on the empty one.", "V's d shell holds 2.71 electrons with its share of the bonds (2.84 in the bands), and that number fluctuates by ±0.92. Electrons in each orbital (x lies along a, and z at right angles to a and b): mixed 1.00; dxz and dyz 0.42 × 2; mixed 0.35; dz² 0.52.", "V's moment is 1.59 μB at any instant, as a root mean square along one axis, and 0.95 μB of that lasts rather than being screened. Its d states peak at about −5.6, −0.6, +1.6 and +5.0 eV from the middle of the gap. Peaks that lie over 1 eV away are rough, and may merge. A broad band may give none, though it holds many states. The gap is found from a self-energy that is continued from imaginary frequencies, so gaps that differ by under about 0.4 eV may differ only by noise."]}, "run_times": {"this_calculation": ["Quantum ESPRESSO, DFPT@PBEsol linear-response Hubbard U with its ground state (14 atoms, 1 perturbed atom, coarse k- and q-meshes): 3.2 min on 16 vCPUs (AMD EPYC)."]}}